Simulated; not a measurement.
{"formula": "MoO3", "space_group": "Pna2_1", "property": "point defect", "of": {"defect": "W on Mo's site"}, "method": {"name": "r²SCAN supercell at one k-point, searched from several starting structures in PBEsol, relaxed in VASP, given its energies by single points in our DFT code, corrected for its size, and set against HSE06's band edges", "program": "VASP 6.6.1 for the supercells' structures, with our DFT code for their energies, our DFT code for the band edges and the permittivity, and pydefect 0.10.1 for the correction", "known_error": "This sort of defect wasn't checked systematically, but donors' levels deeper than 0.1 eV were 0.4 eV from measured ones on average, and anion vacancies' 0.6 eV; formation energies were 0.5 eV off for Schottky and Frenkel pairs, nearly all in halides, and a like calculation of neutral oxygen vacancies was 0.8 eV off. All those tests but the oxygen vacancies' had VASP's energies for the supercells, and not our DFT code's. The cells weren't relaxed again in our DFT code, which would usually change the energies only slightly."}, "notes": ["Charges from +4 to −2 were calculated, in a supercell of 64 atoms whose images lie 10.6 Å apart. There, at one mean-value k-point, away from Γ, VASP relaxed 19 defect structures with PBEsol, and then, with r²SCAN, the best at each charge that the defect held. A relaxation stops, often at its first step in the second functional, once it is predicted to gain under 4 meV more in the first or 8 meV in the second, and that gain is counted. One that runs out of steps may have up to 50 meV left. The size correction (after Kumagai and Oba) uses a static permittivity of 10 to 125 by axis.", "Where W has a partly filled d or f shell, its levels are less sure, since r²SCAN misplaces such a shell.", "The remaining notes are on the crystal's structure and ground state.", "The gap in r²SCAN is typically 20 to 30% too narrow, by our tests."], "caution": "Some of these results are doubtful; see the notes after them.", "values": {"host_band_gap_eV": 3.08, "stable_charges": null, "transition_levels": [{"charges": "+3/+2", "above_valence_band_eV": null, "below_conduction_band_eV": null}, {"charges": "+2/0", "above_valence_band_eV": null, "below_conduction_band_eV": null}], "formation_energy_with_fermi_level_at_valence_band_top_eV": {"+3": null, "+2": null, "0": 0.07}, "formation_energy_with_fermi_level_in_mid_gap_eV": 0.07, "growth_for_these_energies": {"favours_the_defect": "most", "chemical_potentials_from_elements_at_0_K_eV": {"W": -5.57, "Mo": -4.6}, "in_equilibrium_with": ["solid WO₃ from the Materials Project"]}, "unpaired_electrons": {"+3": null, "+2": 0, "0": 0}}, "structure": {"cell": {"a": 5.587, "b": 5.423, "c": 7.164}, "sites": [["Mo", "4a", 0.0834, 0.006, 0], ["O", "4a", 0.0083, 0.9309, 0.2479], ["O", "4a", 0.1987, 0.2867, 0.4594], ["O", "4a", 0.2512, 0.7711, 0.5362]], "relaxed_in": "r²SCAN", "starting_structure": "a calculated one from the Alexandria database"}, "ground_state": {"method": "r²SCAN", "program": "our DFT code", "energy_above_hull_meV_per_atom": 0, "magnetic_order": "none"}, "notes_on_the_results": {"notes": ["Aligned by the mean electrostatic potential, HSE06's valence-band top lies 0.65 eV below r²SCAN's, and its conduction-band bottom 0.24 eV above r²SCAN's, whose gap is 2.19 eV with the supercell's settings. Unless it is said below, a deep level stays put while those edges move, so its depth changes by that edge's shift.", "The formation energies and levels are from single points in our DFT code with r²SCAN, at the same k-point, on the structures that VASP relaxed: the perfect cell's and the defect's at charges of +4, +3, +2, +1 and 0, and also as the trapped hole distorts it. The elements' energies are our DFT code's too, as the chemical potentials are. The structures, the spins and the orbitals that decide which states count are VASP's. So are r²SCAN's own gap and band edges above.", "At a charge of 0, it has 4 O at 1.76 to 1.92 Å, where Mo had 4 O at 1.73 to 1.91 Å. At a charge of +3, with one unpaired electron and 89% of the atoms' spin on two O, it has 5 O at 1.77 to 2.07 Å, where Mo had 4 O at 1.73 to 1.91 Å (of which 1 O is now 2.18 Å away), and lies 0.8 Å off the site, and one O atom has moved 1.1 Å off its site.", "These further numbers aren't settled. A state at a charge of +4 isn't counted, since this method can't put a further, loosely held hole on the same footing as the trapped first one. The distortion that traps the hole costs 1.05 eV, so that its light would peak at 1.66 eV.", "The closed shell at a charge of +2 came out unstable beside a stable open one, from whose structure it wasn't started. So a lower form or spin of it may have been missed, and its energy and levels aren't settled.", "These numbers aren't settled, and are only for information. With the Fermi level at the valence-band top, the formation energy came out at −1.46 eV at a charge of +2.", "With the Fermi level at the valence-band top, the formation energy is −0.30 eV at a charge of +1. By these runs that charge is never stable.", "O₂ is taken as no richer than at 1000 K and 1 bar, and all else is at 0 K. With the Fermi level near enough to the valence-band top its energy is below zero, so it would form until it had pushed the Fermi level back.", "Its structure at a charge of +2 isn't described here, and may differ by bonds that are broken or made. An electron that might trap itself beside it wasn't sought. Only the nearest neighbours are listed, so longer bonds may be left out. In such a compound of Mo, HSE06's gap may be too wide as well as too narrow, and the levels' depths err with it. The edges' error also passes into the formation energies of charged states, and of those with a shallow or localised carrier.", "With two or more holes, this defect may have a lower structure than the search found, since the atoms around it can then bond or move in more ways than were tried. So the values that this is likeliest to change aren't given, and the others are for the structures that were found."]}, "run_times": {"this_property": ["Our DFT code, r²SCAN single point, 8 runs: from 8 s (16 atoms, 48 k-points) to 66 s (64 atoms, 1 k-point, spin-polarised, charged cell) on 4 vCPUs, summing to 4.9 min.", "Our DFT code, HSE06 single point with band energies (16 atoms, 54 k-points, bands at 3 k-points): 83 s on 16 vCPUs (AMD EPYC).", "Our DFT code, r²SCAN single point with band energies, 2 runs (16 atoms, 96 k-points): 16 s (bands at 4 k-points) and 54 s (bands at 14 k-points) on 4 vCPUs.", "Our DFT code, r²SCAN DFPT Γ-point phonons, permittivity and Born charges with their ground state (16 atoms, 72 k-points, further k-points of its own for the field's response): 51 s on 16 vCPUs (AMD EPYC).", "Our DFT code, r²SCAN DFPT Γ-point phonons with their ground state (16 atoms, 280 k-points): 91 s on 16 vCPUs (AMD EPYC).", "pydefect, finite-size charge corrections, 32 runs: 2 to 8 s each on 4 vCPUs (AMD EPYC), summing to 1.8 min.", "Its runs, timed or not, include those on the perfect crystal, and any on an element, but not those behind its hull of competing phases."]}}